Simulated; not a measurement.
{"formula": "RbInW2O8", "space_group": "P-3m1", "property": "band gap under pressure", "method": {"name": "r²SCAN, from cells of slightly less and more volume with the shape and atoms relaxed, at 0 K", "program": "dft", "known_error": "In our tests of r²SCAN on nine mostly stiff crystals without moments, the gap's dE/d ln V was on average 1.0 eV from the measured one and its dE/dP 7 meV per GPa, though a soft crystal's error per GPa can be many times that."}, "notes": ["The slopes leave out spin–orbit coupling, which can change them.", "The remaining notes are on the crystal's structure and ground state.", "A real form can lie above another if it is made at high pressure or temperature. DFT can also misrank two forms, as r²SCAN puts rutile above anatase, and hcp Co above bcc.", "In a wide-gap oxide of Ti, V, Nb, Ta, Mo or W, the gap in r²SCAN is typically 0 to 15% below the measured edge of absorption, by our tests."], "caution": "Some of these results are doubtful; see the notes after them.", "values": {"gap_slope_with_pressure_meV_per_GPa": 23.0, "gap_slope_with_log_volume_eV": -0.61, "least_direct_gap_slope_with_log_volume_eV": -0.85, "hydrostatic_bulk_modulus_GPa": 26.6}, "structure": {"cell": {"a": 5.875, "c": 7.584}, "sites": [["Rb", "1a", 0, 0, 0], ["In", "1b", 0, 0, 0.5], ["W", "2d", "1/3", "2/3", 0.2564], ["O", "2d", "1/3", "2/3", 0.0274], ["O", "6i", 0.1664, 0.8336, 0.3298]], "relaxed_in": "r²SCAN", "starting_structure": "a calculated one from the Materials Project"}, "ground_state": {"method": "r²SCAN", "program": "dft", "energy_above_hull_meV_per_atom": 18, "band_gap_eV": 5.24, "band_gap_with_spin_orbit_eV": 5.2, "magnetic_order": "none"}, "notes_on_the_results": {"notes": ["With 2% less and more volume (steps of 0.02 in ln V), and the shape and atoms relaxed, the pressure changes by +0.58 and −0.48 GPa, which is a bulk modulus of 26.6 GPa. Each 1% of volume changes a by 0.13% and c by 0.75%.", "The r²SCAN gap changes by +14 meV when squeezed and by −10 meV when stretched, so dE/d ln V is −0.61 eV and dE/dP is 23.0 meV per GPa.", "The least direct gap changes by +19 meV when squeezed and by −15 meV when stretched, so its dE/d ln V is −0.85 eV and its dE/dP is 32.0 meV per GPa.", "A slope of under 1 eV in the volume is within the method's error, so even its sign is unsure.", "The remaining notes are on the crystal's structure and ground state.", "Another structure of this formula, one built by analogy with a form of RbGdW₂O₈, in space group C2/c, lies 17 meV per atom below the crystal."]}, "run_times": {"this_property": ["r²SCAN relaxation in a fixed cell, 5 runs (12 atoms, 240 k-points): from 9 s (2 steps) to 14 s (5 steps) on 16 vCPUs (AMD EPYC), summing to 59 s.", "r²SCAN single point with band energies, 3 runs (12 atoms, 48 k-points, bands at 37 k-points): 10 to 12 s each on 4 vCPUs (AMD EPYC), summing to 32 s.", "Together these used 18 vCPU-minutes."]}}